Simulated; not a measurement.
{"formula": "Ba2PbThO6", "space_group": "P2_1/c", "property": "effective masses", "method": {"name": "r²SCAN without spin–orbit coupling or phonons, as the bare bands' conductivity masses, averaged over each edge's carriers at 300 K", "program": "The DFT code and BoltzTraP2 26.3.1", "known_error": "We have no test on the bands of thorium, whose masses depend strongly on the functional."}, "notes": ["A carrier's mass is the harmonic mean over directions.", "The distance to the next band is the least at one k-point, among the states within 0.1 eV of the edge.", "In reality an actinide's 5f bands are much changed by spin–orbit coupling and by correlation, which are left out, so the figures for any edge that is made of them are only a rough guide.", "Coordinates of k are in the reciprocal axes of the conventional cell.", "The remaining notes are on the crystal's structure and ground state.", "The gap in r²SCAN is typically 20 to 30% too narrow, by our tests.", "With spin–orbit coupling a gap in r²SCAN is usually too narrow, so it needn't be nearer the real one than the gap without."], "values": {"electron_mass_mₑ": 0.56, "electron_masses_by_direction_mₑ": {"at 13° from the normal to the ab plane": 0.5, "at 13° from a": 0.58, "along b": 0.63}, "electron_density_of_states_mass_mₑ": 0.57, "effective_density_of_conduction_states_at_300_K_per_cm3": 1.1e+19, "conduction_bottom_at": "Γ", "distance_to_the_next_conduction_band_eV": 0.0, "hole_mass_mₑ": 1.1, "hole_masses_by_direction_mₑ": {"along b": 0.76, "along a": 1.0, "normal to the ab plane": 2.8}, "hole_density_of_states_mass_mₑ": 4.2, "effective_density_of_valence_states_at_300_K_per_cm3": 2.1e+20, "valence_top_at": "zone-boundary point k = (0, 0.5, 0.5)", "distance_to_the_next_valence_band_eV": 0.0}, "structure": {"cell": {"a": 6.233, "b": 6.219, "c": 10.745, "beta": 125.2}, "sites": [["Ba", "4e", 0.2424, 0.0192, 0.7488], ["Pb", "2a", 0, 0, 0], ["Th", "2d", 0.5, 0, 0.5], ["O", "4e", 0.18, 0.2294, 0.4617], ["O", "4e", 0.2294, 0.7203, 0.4611], ["O", "4e", 0.316, 0.0129, 0.244]], "relaxed_in": "r²SCAN", "starting_structure": "a calculated one from the Alexandria database"}, "ground_state": {"method": "r²SCAN", "program": "dft", "energy_above_hull_meV_per_atom": 22, "magnetic_order": "none"}, "notes_on_the_results": {"notes": ["Two bands meet at the valence top, to within 5 meV."]}, "run_times": {"this_property": ["r²SCAN single point with band energies, 6 runs (20 atoms, 36 k-points): from 21 s (bands at 48 k-points) to 1.8 min (bands at 320 k-points) on 16 vCPUs (Intel Xeon), summing to 5.3 min.", "r²SCAN single point with band energies (20 atoms, 36 k-points, bands at 1 k-point): 24 s on 4 vCPUs (Intel Xeon).", "BoltzTraP2, band interpolation and Boltzmann transport (20 atoms, 6 bands, 822 irreducible k-points): 19 s on 4 vCPUs (AMD EPYC).", "Together these used 88 vCPU-minutes."]}}